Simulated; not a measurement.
{"fragment": "SiHN(CH3)2", "formula": "SiC2H7N", "face": "Mo(111)", "about": "Part of a network of reactions for the thermal atomic layer deposition of Mo on itself. The slab was cut from the crystal at rev-vdW-DF2's lattice (a = 3.149 Å), and is 9.7 Å thick, with its lowest 50% of atoms held. In rev-vdW-DF2 its surface energy is 8% above that of the lowest face that was tried, (110). In rev-vdW-DF2's tests of this slab with Cl, CO and an adatom, a finer k-mesh than the energies' moved an energy of adsorption by up to 0.03 eV (1.5%), a wider cell (where the site was the same) by 0.010 eV (0.6%), and more held layers by 0.06 eV (3.7%), where the percentages are of those energies' mean size.", "method": "Plane-wave PAW DFT. rev-vdW-DF2 made the structures and vibrations, from starts that learned potentials proposed, and r²SCAN+rVV10, optB88-vdW and RPBE are single points on those structures. optB88-vdW is close kin to rev-vdW-DF2, so their agreement shows little, and RPBE has no dispersion, so it binds large fragments too weakly. A star marks what is adsorbed. Each fragment is alone in its cell on a clean face, where a film that grows is crowded and rough. Energies are electronic, with no zero-point energy unless they say so. The slab is Mo84, with its lowest 42 atoms held, in a cell of 1.20 nm² by 27.5 Å, with a dipole correction. Its k-mesh is 2×2 shifted for structures and 3×3 shifted for energies, which are extrapolated from a Gaussian smearing of 0.2 eV. Each energy had a search for lower electronic states. rev-vdW-DF2's also tested for a magnet, and the other methods have spin only where it found one. Free molecules and solids were relaxed in rev-vdW-DF2 too, in cells and meshes of their own, and each method has one cutoff for them and the slab. Atoms count as bonded within 1.22 times the sum of their covalent radii plus 0.1 Å, and hollows of different stacking aren't told apart. Wavenumbers are with the slab held still, so by the reduced mass the stretch of a bond to one of its atoms is too low, by up to about half where that atom is much the lighter.", "search": "The learned potential PET-MAD relaxed 112 starts, which were made by docking it at random sites. It then tried 64 changes to the lowest. Another learned potential relaxed 144 more starts. DFT relaxed 2 of the proposed structures.", "known_errors": ["Against 9 binding energies of H, O and small molecules on Ru, Rh and Ir, derived from measurements, the mean absolute error was 0.33 eV (29% of the mean size) in rev-vdW-DF2, 0.49 (43%) in r²SCAN+rVV10, 0.33 (29%) in optB88-vdW and 0.29 (25%) in RPBE. In rev-vdW-DF2, all of them were too strong. RPBE's error is mostly that of NH₃ and two alkanes, which it binds too weakly or not at all. In rev-vdW-DF2, 7 differences between them of over 0.2 eV (0.61 on average) were 25% off, and 100% had the right sign. So rev-vdW-DF2 missed our pass mark (0.2 eV and 25%, with differences under 50% off and 85% right in sign). Trends between faces are barely tested. No measured case had a halogen, a precursor or a large ligand, or was on Mo or a compound.", "A random 75 early fragments were searched again, about three times as hard and from another seed. In rev-vdW-DF2 that found a state over 0.1 eV lower (3% of a mean formation energy) in 6 of them, by at most 0.8 eV. The larger ones among them had had about 50 to 65 starts on PET-MAD, where later ones have 112."], "first_starts_that_became_something_else_on_PET-MAD": {"SiN(CH3)2* + H*": 46}, "formation_energy_eV": {"reaction": "2 CH4(g) + NH3(g) + SiH4(g) → SiHN(CH3)2* + 4 H2(g)", "rev-vdW-DF2": -1.29, "r²SCAN+rVV10": -1.37, "optB88-vdW": -1.15, "RPBE": 0.16, "range": "1.53 eV, 154% of their mean size (0.22 eV without RPBE)", "signs": "differ, but only by RPBE's"}, "in_rev-vdW-DF2": {"bonded": "N to 1 Mo; Si to 7 Mo; H to 1 Mo", "bonds_to_the_slab_Å": {"N5–Mo(s)": [2.29], "Si10–Mo(s)": [2.54, 2.61, 2.68, 2.8, 2.96, 3.05, 3.11], "H11–Mo(s)": [1.89]}, "own_bonds_Å": {"C1–N5": 1.48, "N5–C6": 1.48, "N5–Si10": 1.87, "Si10–H11": 1.68}, "bader_charge_e": -0.6, "bader_charges_e": {"C1": 0.29, "N5": -1.36, "C6": 0.29, "Si10": 0.7}, "work_function_eV": {"clean": 4.27, "with_it": 3.85}, "d_band_centre_of_the_bonded_atoms_when_clean_eV": -0.17, "largest_move_of_a_slab_atom_Å": 0.17, "wavenumbers_cm-1": "90 111 136 172 198 224 232 255 325 377 407 513 531 890 1015 1073 1102 1130 1182 1203 1322 1379 1404 1412 1429 1430 1446 2889 2890 2955 2958 2975 2980", "poses_and_their_eV_above_it_on_the_structures_mesh": [["N to 1 Mo; Si to 7 Mo; H to 1 Mo", 0.0], ["N to 1 Mo; Si to 4 Mo; H to 1 Mo", 0.99]], "structure_Å": "C1 0.00 0.00 2.88; H2 1.06 -0.12 3.15; H3 -0.11 0.93 2.31; H4 -0.60 0.07 3.80; N5 -0.45 -1.14 2.05; C6 -0.41 -2.37 2.87; H7 -1.05 -2.26 3.77; H8 -0.77 -3.23 2.28; H9 0.62 -2.58 3.20; Si10 -1.91 -0.85 0.92; H11 -2.81 -2.06 1.67; Mo(s) 0.72 -1.39 0.10; Mo(s) -1.81 -0.92 -1.61; Mo(s) -0.97 -3.33 -0.71; Mo(s) -0.13 1.02 -0.70; Mo(s) -4.35 -0.42 -0.68; Mo(s) -3.48 -2.85 0.08; Mo(s) -2.65 1.48 0.02"}, "run_times": ["a search for a fragment's poses with the learned potential PET-MAD (95 atoms): 610 s on 16 vCPUs (AMD EPYC).", "relaxations with a learned potential, and not DFT (95 atoms): 30 s on one shared H100.", "rev-vdW-DF2 relaxation of a slab, 3 runs (84 to 95 atoms): 71 to 490 s each on 16 vCPUs (Intel Xeon).", "rev-vdW-DF2 single point on a slab, with a search for lower electronic states, 3 runs (84 to 95 atoms): 73 to 806 s each on 16 vCPUs (AMD EPYC, Intel Xeon).", "r²SCAN+rVV10 single point on a slab, with a search for lower electronic states, 2 runs (84 to 95 atoms): 220 to 790 s each on 16 vCPUs (AMD EPYC, Intel Xeon).", "optB88-vdW single point on a slab, with a search for lower electronic states, 2 runs (84 to 95 atoms): 70 to 188 s each on 16 vCPUs (AMD EPYC, Intel Xeon).", "RPBE single point on a slab, with a search for lower electronic states, 2 runs (84 to 95 atoms): 80 to 216 s each on 16 vCPUs (AMD EPYC, Intel Xeon).", "rev-vdW-DF2 force constants of an adsorbate by finite differences in the DFT code, 2 runs (95 atoms): 691 to 857 s each on 16 vCPUs (AMD EPYC)."]}